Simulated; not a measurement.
{"formula": "LiSr2(CN2)Br3", "space_group": "Fd-3m", "property": "point defect", "of": {"defect": "O on N's site"}, "method": {"name": "DD-RSH-CAM supercell at one k-point, with the atoms held where r²SCAN left them after a search in PBEsol, and corrected for its size", "program": "VASP 6.6.1, with our DFT code for the band gap and the permittivities, and pydefect 0.10.1 for the correction", "known_error": "Seventeen donors' levels were 0.19 eV from measured ones on average, but the six deeper than 0.1 eV were 0.4 off and the worst 1.7."}, "notes": ["Charges from +1 to −1 were calculated, in a supercell of 72 atoms whose images lie 10.3 Å apart. There, at one mean-value k-point, away from Γ, VASP relaxed ten defect structures with PBEsol, and then, with r²SCAN, the best at each charge that the defect held. A relaxation stops, often at its first step in the second functional, once it is predicted to gain under 4 meV more in the first or 8 meV in the second, and that gain is counted. One that runs out of steps may have up to 50 meV left. The size correction (after Kumagai and Oba) uses a static permittivity of 12.5.", "Only the nearest neighbours are listed, so longer bonds may be left out.", "The remaining notes are on the crystal's structure and ground state.", "The gap in r²SCAN is typically 20 to 30% too narrow, by our tests."], "caution": "Some of these results are doubtful; see the notes after them.", "structure": {"origin_choice": 2, "cell": {"a": 14.632}, "sites": [["Li", "16c", 0, 0, 0], ["Sr", "32e", 0.2783, 0.2783, 0.2783], ["C", "16d", 0.5, 0.5, 0.5], ["N", "32e", 0.4517, 0.4517, 0.4517], ["Br", "48f", 0.3211, 0.125, 0.125]], "relaxed_in": "r²SCAN", "starting_structure": "a calculated one from the Materials Project"}, "values": {"host_band_gap_eV": 6.71, "stable_charges": [1, -1], "further_charges_may_be_stable": true, "transition_levels": [{"charges": "+1/-1", "above_valence_band_eV": 4.81, "below_conduction_band_eV": 1.9}]}, "ground_state": {"method": "r²SCAN", "program": "our DFT code", "energy_above_hull_meV_per_atom": 0, "magnetic_order": "none"}, "notes_on_the_results": {"notes": ["VASP then ran DD-RSH-CAM on three of the defect's structures and on the perfect cell, with the atoms held. Those are the states that were stable in r²SCAN or might become so, and the hybrid hasn't tested any other charge. The valence-band top is the perfect cell's highest level, moved by r²SCAN's step from its k-point to the true top, and the gap of 6.7 eV is DD-RSH-CAM's by our DFT code. DD-RSH-CAM's share of exact exchange falls from 100% at short range to 30% at long range, which is the inverse of the crystal's electronic permittivity, and is half way between at 0.4 Å.", "As the Fermi level rises through the gap, the defect's charge goes from +1 to −1. (+1/−1) lies 4.81 eV above the valence-band top and 1.90 eV below the conduction-band bottom. It takes more than one electron at once, but there the charge 0 lies 0.09 eV higher, so near that a negative U isn't shown.", "Counting from the valence-band top, the study from r²SCAN's energies, in HSE06's gap of 5.2 eV, has (+1/−1) at 3.74 eV. That puts (+1/−1) 1.49 eV below HSE06's conduction-band bottom.", "At a charge of +1, it has 1 C at 1.22 Å, where N had 1 C at 1.22 Å. At a charge of −1, it has 1 C at 1.39 Å, where N had 1 C at 1.22 Å.", "At a charge of +1, DD-RSH-CAM leaves a force of 1.5 eV/Å, net of any in the perfect cell, on an atom, so that state might gain up to some tenths of an eV by relaxing."]}, "run_times": {"this_property": ["Our DFT code, r²SCAN DFPT permittivity and Born charges with their ground state (36 atoms, 16 k-points, further k-points of its own for the field's response): 19 s on 16 vCPUs (AMD EPYC).", "Our DFT code, RPA@r²SCAN dielectric matrix at one q-point with its ground state (36 atoms, 1 k-point, 3,267 empty bands, 100 eV screening cutoff): 3.4 min on 16 vCPUs (Intel Xeon).", "Our DFT code, DD-RSH-CAM single point (36 atoms, 2×2×2 k-mesh): 3.0 min on 16 vCPUs (Intel Xeon).", "Our DFT code, r²SCAN single point (36 atoms, 16 k-points): 15 s on 4 vCPUs (Intel Xeon).", "Our DFT code, HSE06 single point (36 atoms, 2×2×2 k-mesh): 86 s on 16 vCPUs (Intel Xeon).", "Our DFT code, r²SCAN single point with band energies (36 atoms, 3×3×3 k-mesh, bands at 4 k-points): 48 s on 4 vCPUs (Intel Xeon).", "Our DFT code, r²SCAN DFPT Γ-point phonons, permittivity and Born charges with their ground state (36 atoms, 16 k-points, further k-points of its own for the field's response): 2.1 min on 16 vCPUs (Intel Xeon).", "pydefect, finite-size charge corrections, 11 runs: 2 to 3 s each on 4 vCPUs (AMD EPYC), summing to 25 s.", "Its runs, timed or not, include those on the perfect crystal, and the semilocal search for the defect's structures."]}}